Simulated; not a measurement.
{"material": "A free film of polar orthorhombic (Pca2₁) ZrO2 with (001) faces, 6 layers of cations thick, in a 1×2 cell, at its crystal's own lattice, with 2 × (OH⁻ added on the polarisation's positive face and H⁺ added on its negative one) in the cell, doped with 1 × (2 Sc for Zr and 1 O vacancy) in the cell", "series": ["A free film of polar orthorhombic (Pca2₁) ZrO2 with (001) faces, 6 layers of cations thick, in a 1×2 cell, at its crystal's own lattice, with 2 × (OH⁻ added on the polarisation's positive face and H⁺ added on its negative one) in the cell, doped with 1 × (a dopant's neutral group) in the cell. What changes is the dopant.", "A free film of a compound in the phase polar orthorhombic (Pca2₁) with (001) faces, 6 layers of cations thick, in a 1×2 cell, at its crystal's own lattice, with 2 × (OH⁻ added on the polarisation's positive face and H⁺ added on its negative one) in the cell, doped with 1 × (2 Sc for the host's cation and 1 O vacancy) in the cell. What changes is the compound.", "A free film of ZrO2, 6 layers of cations thick, with 4 in each, at its crystal's own lattice, doped with 1 × (2 Sc for Zr and 1 O vacancy) in the cell. What changes is the phase and its face."], "method": "Plane-wave PAW DFT in VASP 6.6.1, with static nuclei and a 600 eV cutoff, on a neutral periodic film of Zr22Sc2O49H4 with 14 Å of vacuum and a dipole correction. It was cut from the crystal's r²SCAN+rVV10 structure (indexed on a cell of 5.273, 5.062 and 5.085 Å at 90.0°, 90.0° and 90.0°), with a face of 5.062 × 10.546 Å at 90.0°. Energies are on a 2×1 k-mesh that is shifted off Γ. Levels are on a 2×1 one with Γ, which can miss a band's edge, and so are HSE06's energies, as differences from r²SCAN+rVV10's. One-shot HSE06 is HSE06's energy and levels on r²SCAN+rVV10's orbitals, without self-consistency. There is no vibrational energy, substrate or electrode. The cell has 24 cation sites, 4 in each layer, so the dopants aren't dilute. At each depth the learned potential PET-MAD, with an electrostatic term of ours, searched their sites and surroundings, from the undoped film's r²SCAN+rVV10 structure. The dopants stay in the named layers of cations, or for an anion beside them, and anything that only balances their charge may lie about a layer further. The middle is only 2 layers under a face's, so it isn't the bulk. It is both central layers, which dopants may share, so the sign of the vacuum's step there can depend on which the search took. The faces' water and hydroxyls start as in the undoped film. Their protons may move, and their O may be replaced or taken, but they weren't otherwise searched again. A vacancy is the undoped film's site that ends empty, so one at an adsorbed water's or hydroxyl's place means that this has filled the vacancy in the lattice. r²SCAN+rVV10 relaxed the lowest few, with every atom free and steps from PET-MAD, and the other functionals' values are single points on the lowest that keeps the phase, or failing that the lowest. For the solution energy the undoped film takes up 2 cations of bixbyite Sc2O3 and gives off 2 cations of monoclinic ZrO2. By our own mark, a doped film keeps its phase if the bonds of the half of its cations that lie furthest from the dopants are, as vectors, within 0.16 Å of the undoped film's on average.", "known_errors": ["r²SCAN+rVV10's segregation energies, against 4 estimated from annealed surfaces (Y in ZrO2 and Al2O3, Ca in MgO and Mg in Al2O3): 143% off on average (our mark is 50%), and 3 are too large in size; 4 of 4 have the right sign. This missed our marks. Their trends across dopants, and the solution energies, are unchecked.", "The crystals' ionisation energies in HSE06, one-shot or self-consistent, against 9 from photoemission on oxides and GaN: 7% off on average (our mark is 10%), and 3 are too large in size; the changes between them are 71% off (mark 50%), and 24 of 27 go the right way. This missed our marks.", "A search with twice the effort, from another seed, found a lower form, by over 0.05 eV a cell, in 3 of 35 of the dopants' depths that keep their phase. The largest gain was 1.05 eV a cell, or 70% of their mean solution energy.", "With hydrogen on the faces, the levels depend on which of several nearly tied arrangements is lowest. In 33 of our first 94 watered films with several forms, those within 0.1 eV of each other differed by over 0.5 eV in the vacuum's step, and by up to 1.9 eV, or 30% of an ionisation energy.", "In PBEsol, Quantum ESPRESSO's energies for each area differ from VASP's by 1.1% on average, in 82 of our bare films.", "On average over the 319 of our bare ZrO2 films that had both, one-shot HSE06 differs from self-consistent HSE06 by 0.2% in the energy for each area, +0.05 eV (+0.6%) in the ionisation energy and +0.12 eV (+2.4%) in the gap.", "A dopant's own empty level may be further off. One-shot gaps are wider than self-consistent ones by 10% in TiO2, 32% in CeO2, and within 5% of them in our other compounds that had both.", "A doped film often has several nearly tied forms, and which is lowest can change the vacuum's step by 1 eV, or as much as its whole size."], "doubts": ["Some of these results are doubtful; see the notes after them."], "thickness_at_the_crystal's_density_nm": 1.53, "the_polarisation's_positive_face": "bottom", "segregation_energy_eV_per_Sc": {"about": "The film's energy with the dopants there, over that with them in its middle.", "in the top layer": {"r²SCAN+rVV10": -0.389, "r²SCAN": -0.301, "PBEsol": -0.32, "LDA": -0.477, "one-shot HSE06": -0.275, "methods_agree_on_the_sign": "yes"}, "in the bottom layer": {"r²SCAN+rVV10": -0.173, "r²SCAN": -0.126, "PBEsol": -0.154, "LDA": -0.221, "one-shot HSE06": -0.1, "methods_agree_on_the_sign": "yes"}}, "about_the_edges": "Against the vacuum beside each face. The film's own edges are its last filled and first empty levels, wherever in the film they lie.", "the_undoped_film's_own_edges_eV": {"r²SCAN+rVV10": {"top": {"ionisation_energy": 5.89, "electron_affinity": 1.75}, "bottom": {"ionisation_energy": 6.8, "electron_affinity": 2.66}, "gap": 4.14}, "one-shot HSE06": {"top": {"ionisation_energy": 6.64, "electron_affinity": 1.3}, "bottom": {"ionisation_energy": 7.55, "electron_affinity": 2.22}, "gap": 5.34}}, "about_the_sites": "Coordinations are Hoppe's effective ones, with their weighted bond lengths, and charges are Bader's. A vacancy's place is the undoped film's O site that is left over when the others are paired with the doped film's anions. Those often move so that two or more sites share the vacancy, and another of them, a few Å away, could then as well have been given.", "with_the_dopants": {"in the top layer": {"search": "PET-MAD relaxed 1268 starts, of which 0 left the phase, and r²SCAN+rVV10 relaxed 4. Of PET-MAD's starts, 20 came from the forms that like dopants or hosts take. The others ended +0.02, +0.20 and +0.21 eV from this one.", "r²SCAN+rVV10_change_in_the_bonds_far_from_them_A": 0.01, "that_change_in_each_layer_from_the_top_A": [0.75, 0.24, 0.06, 0.02, 0.01, 0.0], "solution_energy_eV_per_Sc": {"r²SCAN+rVV10": -0.179, "r²SCAN": -0.15, "PBEsol": -0.192, "LDA": -0.256, "one-shot HSE06": -0.158, "methods_agree_on_the_sign": "yes"}, "change_from_the_undoped_film_in_the_top's_vacuum_over_the_bottom's_eV": {"r²SCAN+rVV10": -0.04, "r²SCAN": -0.05, "PBEsol": -0.04, "LDA": -0.02}, "the_film's_own_edges_eV": {"r²SCAN+rVV10": {"top": {"ionisation_energy": 5.57, "electron_affinity": 1.7}, "bottom": {"ionisation_energy": 6.53, "electron_affinity": 2.66}, "gap": 3.87}, "one-shot HSE06": {"top": {"ionisation_energy": 6.34, "electron_affinity": 1.31}, "bottom": {"ionisation_energy": 7.3, "electron_affinity": 2.27}, "gap": 5.02}}, "r²SCAN+rVV10_sites": [{"what": "Sc", "depth_under_the_top_layer_A": 0.09, "coordination": 4.9, "bond_A": 2.062, "bader_charge_e": 2.08}, {"what": "Sc", "depth_under_the_top_layer_A": 0.08, "distances_to_those_before_A": [3.75], "coordination": 4.8, "bond_A": 2.065, "bader_charge_e": 2.08}, {"what": "O vacancy", "depth_under_the_top_layer_A": -1.32, "distances_to_those_before_A": [2.28, 2.42]}]}, "in the middle": {"search": "PET-MAD relaxed 1085 starts, of which 139 left the phase, and r²SCAN+rVV10 relaxed 5. Of PET-MAD's starts, 15 came from the forms that like dopants or hosts take. The others ended -0.04 (out of the phase), +0.29, +0.31 and +0.33 eV from this one.", "r²SCAN+rVV10_change_in_the_bonds_far_from_them_A": 0.14, "that_change_in_each_layer_from_the_top_A": [0.49, 0.53, 0.32, 0.16, 0.04, 0.02], "solution_energy_eV_per_Sc": {"r²SCAN+rVV10": 0.21, "r²SCAN": 0.15, "PBEsol": 0.128, "LDA": 0.222, "one-shot HSE06": 0.116, "methods_agree_on_the_sign": "yes"}, "change_from_the_undoped_film_in_the_top's_vacuum_over_the_bottom's_eV": {"r²SCAN+rVV10": 1.37, "r²SCAN": 1.37, "PBEsol": 1.29, "LDA": 1.31}, "the_film's_own_edges_eV": {"r²SCAN+rVV10": {"top": {"ionisation_energy": 7.07, "electron_affinity": 3.06}, "bottom": {"ionisation_energy": 6.61, "electron_affinity": 2.6}, "gap": 4.0}, "one-shot HSE06": {"top": {"ionisation_energy": 7.82, "electron_affinity": 2.62}, "bottom": {"ionisation_energy": 7.36, "electron_affinity": 2.16}, "gap": 5.2}}, "r²SCAN+rVV10_sites": [{"what": "Sc", "depth_under_the_top_layer_A": 5.03, "coordination": 5.9, "bond_A": 2.139, "bader_charge_e": 2.11}, {"what": "Sc", "depth_under_the_top_layer_A": 5.08, "distances_to_those_before_A": [3.33], "coordination": 5.7, "bond_A": 2.133, "bader_charge_e": 2.11}, {"what": "O vacancy", "depth_under_the_top_layer_A": 3.4, "distances_to_those_before_A": [3.2, 2.05]}]}, "in the bottom layer": {"search": "PET-MAD relaxed 1443 starts, of which 2 left the phase, and r²SCAN+rVV10 relaxed 3. Of PET-MAD's starts, 18 came from the forms that like dopants or hosts take. The others ended +0.15 and +0.18 eV from this one.", "r²SCAN+rVV10_change_in_the_bonds_far_from_them_A": 0.09, "that_change_in_each_layer_from_the_top_A": [0.03, 0.08, 0.14, 0.26, 0.56, 0.73], "solution_energy_eV_per_Sc": {"r²SCAN+rVV10": 0.037, "r²SCAN": 0.025, "PBEsol": -0.025, "LDA": 0.0, "one-shot HSE06": 0.017, "methods_agree_on_the_sign": "too close to tell"}, "change_from_the_undoped_film_in_the_top's_vacuum_over_the_bottom's_eV": {"r²SCAN+rVV10": -0.14, "r²SCAN": -0.14, "PBEsol": -0.08, "LDA": -0.06}, "the_film's_own_edges_eV": {"r²SCAN+rVV10": {"top": {"ionisation_energy": 5.7, "electron_affinity": 1.72}, "bottom": {"ionisation_energy": 6.75, "electron_affinity": 2.77}, "gap": 3.98}, "one-shot HSE06": {"top": {"ionisation_energy": 6.45, "electron_affinity": 1.3}, "bottom": {"ionisation_energy": 7.5, "electron_affinity": 2.35}, "gap": 5.15}}, "r²SCAN+rVV10_sites": [{"what": "Sc", "depth_under_the_top_layer_A": 12.53, "coordination": 5.9, "bond_A": 2.108, "bader_charge_e": 2.12}, {"what": "Sc", "depth_under_the_top_layer_A": 12.38, "distances_to_those_before_A": [3.34], "coordination": 5.7, "bond_A": 2.125, "bader_charge_e": 2.08}, {"what": "O vacancy", "depth_under_the_top_layer_A": 10.68, "distances_to_those_before_A": [4.99, 3.92]}]}}, "r²SCAN+rVV10_structure_with_the_dopants_in_the_top_layer": {"cell_A": [[5.062, 0.0, 0.0], [0.0, 10.546, 0.0], [0.0, 0.0, 30.4]], "fractional_positions": {"H": "0.5565 0.6572 0.7698; 0.4130 0.1151 0.7676; 0.6811 0.4568 0.2439; 0.3008 0.1860 0.2302", "O": "0.4859 0.1617 0.7433; 0.4928 0.6183 0.7432; 0.5129 0.8903 0.7411; 0.0818 0.4315 0.6838; 0.0640 0.9302 0.6824; 0.9209 0.1772 0.6818; 0.9471 0.6862 0.6814; 0.5516 0.3688 0.6643; 0.4675 0.6248 0.6594; 0.4535 0.1135 0.6593; 0.5427 0.8697 0.6577; 0.0807 0.3118 0.6001; 0.9283 0.5626 0.5992; 0.9234 0.0643 0.5969; 0.0801 0.8144 0.5959; 0.5421 0.3830 0.5796; 0.4611 0.1324 0.5775; 0.4659 0.6331 0.5768; 0.5430 0.8826 0.5759; 0.0796 0.4374 0.5163; 0.9260 0.1869 0.5150; 0.9287 0.6847 0.5143; 0.0795 0.9357 0.5139; 0.5433 0.3675 0.4955; 0.4591 0.1175 0.4942; 0.4651 0.6183 0.4932; 0.5466 0.8680 0.4923; 0.0794 0.3134 0.4350; 0.9213 0.0622 0.4324; 0.0928 0.8095 0.4319; 0.9194 0.5611 0.4319; 0.5358 0.3830 0.4123; 0.4555 0.1300 0.4114; 0.4620 0.6323 0.4086; 0.5547 0.8811 0.4075; 0.8937 0.2006 0.3560; 0.0863 0.9376 0.3535; 0.0741 0.4433 0.3520; 0.9301 0.6891 0.3518; 0.4281 0.1269 0.3293; 0.5273 0.3689 0.3292; 0.5446 0.8756 0.3212; 0.4652 0.6213 0.3210; 0.8658 0.0579 0.2854; 0.0513 0.3080 0.2734; 0.1126 0.8228 0.2687; 0.9203 0.5724 0.2660; 0.5314 0.3977 0.2452; 0.4216 0.1249 0.2430", "Zr": "0.3053 0.7697 0.7007; 0.7050 0.0096 0.7005; 0.2691 0.4826 0.6221; 0.7345 0.2346 0.6209; 0.7431 0.7341 0.6173; 0.2611 0.9844 0.6170; 0.2698 0.2655 0.5365; 0.7306 0.5148 0.5362; 0.7345 0.0164 0.5348; 0.2753 0.7656 0.5342; 0.2626 0.4853 0.4540; 0.7310 0.2318 0.4528; 0.7441 0.7344 0.4515; 0.2685 0.9829 0.4512; 0.2548 0.2664 0.3723; 0.7152 0.5123 0.3695; 0.2948 0.7701 0.3673; 0.7321 0.0239 0.3663; 0.8003 0.7361 0.2928; 0.2278 0.9966 0.2887; 0.2289 0.4699 0.2880; 0.6972 0.2349 0.2862", "Sc": "0.7463 0.5265 0.6953; 0.2620 0.2569 0.6951"}}, "notes_on_the_results": {"doubts": ["The film with the dopants in the middle is only metastable. Another, in which the bonds far from them change by 0.28 Å, lies 0.04 eV a cell lower in r²SCAN+rVV10. No barrier towards the lower film was calculated, so this one may only rest on a shoulder on the way there.", "With the host's own atoms put back, the film with the dopants in the middle relaxes in PET-MAD to 0.41 eV over the undoped film, so its values probably include a lasting rearrangement of the host or its protons.", "With the host's own atoms put back, the film with the dopants in the bottom layer relaxes in PET-MAD to 1.67 eV over the undoped film, so its values probably include a lasting rearrangement of the host or its protons.", "With the dopants in the middle, the bonds of a face's layer change by 0.49 Å, though the film passes our mark, so the values that count from it include that rearrangement.", "The undoped film may have such a lower form too, whether or not its own record has found one, so this doesn't show that the dopants cause it."]}, "run_times": ["a crystal's r²SCAN+rVV10 relaxation in VASP, with steps from PET-MAD, 3 runs (12 to 40 atoms): 274 to 2,091 s each on 16 vCPUs (AMD EPYC).", "a search of the faces with the learned potential PET-MAD, 4 runs (36 to 78 atoms): 276 to 700 s each on 16 vCPUs (AMD EPYC, Intel Xeon).", "a film's r²SCAN+rVV10 relaxation in VASP, with steps from PET-MAD, 15 runs (77 to 78 atoms): 842 to 2,320 s each on 16 vCPUs (AMD EPYC, Intel Xeon).", "a search of the dopants' sites with the learned potential PET-MAD, 16 runs (77 atoms): 299 to 699 s each on 32 vCPUs (AMD EPYC, Intel Xeon).", "a search of the dopants' sites with the learned potential PET-MAD, 11 runs (77 atoms): 25 to 160 s each on 8 vCPUs (AMD EPYC, Intel Xeon).", "a film's single points in VASP, in r²SCAN+rVV10, r²SCAN, PBEsol and the LDA, with Bader's charges by critic2, 4 runs (77 to 78 atoms): 2,010 to 3,666 s each on 16 vCPUs (AMD EPYC, Intel Xeon).", "a film's one-shot HSE06 single point in VASP, after one in r²SCAN+rVV10, 4 runs (77 to 78 atoms): 839 to 974 s each on 32 vCPUs (AMD EPYC).", "a crystal's single points in VASP, in r²SCAN+rVV10, r²SCAN, PBEsol and the LDA, with Bader's charges by critic2 (24 atoms): 511 s on 8 vCPUs (AMD EPYC).", "a crystal's one-shot HSE06 single point in VASP, after one in r²SCAN+rVV10, 2 runs (24 to 40 atoms): 177 to 729 s each on 16 vCPUs (AMD EPYC).", "a crystal's single points in VASP, in r²SCAN+rVV10, r²SCAN, PBEsol and the LDA, with Bader's charges by critic2, 2 runs (12 to 40 atoms): 179 to 1,396 s each on 16 vCPUs (AMD EPYC).", "a crystal's one-shot HSE06 single point in VASP, after one in r²SCAN+rVV10 (12 atoms): 197 s on 8 vCPUs (AMD EPYC)."]}